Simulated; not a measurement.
{"formula": "LaSb3Te6", "space_group": "P2_1/m", "property": "point defect", "of": {"defect": "Sn on Sb's site", "site": ["Sb", "2e", 0.6073, 0.25, 0.1432]}, "method": {"name": "DD-RSH-CAM supercell at one k-point, with the atoms held where r²SCAN+rVV10 left them after a search in PBEsol, and corrected for its size", "program": "VASP 6.6.1, with our DFT code for the band gap and the permittivities, and pydefect 0.10.1 for the correction", "known_error": "Seventeen donors' levels were 0.19 eV from measured ones on average, but the six deeper than 0.1 eV were 0.4 off and the worst 1.7."}, "notes": ["Only the nearest neighbours are listed, so longer bonds may be left out.", "A shallow level's depth isn't the hybrid's own, since the model takes its mass and permittivity from the study in r²SCAN.", "The remaining notes are on the crystal's structure and ground state.", "Without spin–orbit coupling, a narrow gap in r²SCAN+rVV10 of a compound of Sb, Te, Hg or Tl can be too wide as well as too narrow.", "With spin–orbit coupling a gap in r²SCAN+rVV10 is usually too narrow, so it needn't be nearer the real one than the gap without."], "caution": "Some of these results are doubtful; see the notes after them.", "structure": {"cell": {"a": 13.04, "b": 4.298, "c": 13.028, "beta": 109.71}, "sites": [["La", "2e", 0.1941, 0.25, 0.0425], ["Sb", "2e", 0.3466, 0.25, 0.4537], ["Sb", "2e", 0.6073, 0.25, 0.1432], ["Sb", "2e", 0.9508, 0.25, 0.6917], ["Te", "2e", 0.1286, 0.25, 0.476], ["Te", "2e", 0.2346, 0.25, 0.798], ["Te", "2e", 0.5659, 0.25, 0.3867], ["Te", "2e", 0.6013, 0.25, 0.9208], ["Te", "2e", 0.756, 0.25, 0.7456], ["Te", "2e", 0.9743, 0.25, 0.1141]], "relaxed_in": "r²SCAN+rVV10", "starting_structure": "a guess, made by putting other elements into a known structure and scaling its cell"}, "values": {"host_band_gap_eV": 0.75, "stable_charges": [0, -1], "transition_levels": [{"charges": "0/-1", "above_valence_band_eV": 0.0, "below_conduction_band_eV": 0.75, "kind": "shallow acceptor"}]}, "ground_state": {"method": "r²SCAN+rVV10", "program": "our DFT code", "energy_above_hull_meV_per_atom": 33, "magnetic_order": "none"}, "notes_on_the_results": {"notes": ["Charges from +1 to −1 were calculated, in a supercell of 60 atoms whose images lie 12.9 Å apart. There, at one mean-value k-point, away from Γ, VASP relaxed ten defect structures with PBEsol, and then, with r²SCAN+rVV10, the best at each charge that the defect held. A relaxation stops, often at its first step in the second functional, once it is predicted to gain under 4 meV more in the first or 8 meV in the second, and that gain is counted. One that runs out of steps may have up to 50 meV left. The size correction (after Kumagai and Oba) uses a static permittivity of 23 to 55 by axis. Of three sites it is on the one that is lowest at a charge of −1, by 0.01 and 0.07 eV in PBEsol. Its other charges were started only there, and on another site its levels may differ.", "VASP then ran DD-RSH-CAM on two of the defect's structures and on the perfect cell, with the atoms held. Those are the states that were stable in r²SCAN or might become so, and the hybrid hasn't tested any other charge. The valence-band top is the perfect cell's highest level, moved by r²SCAN's step from its k-point to the true top, and the gap of 0.7 eV is DD-RSH-CAM's by our DFT code. These values leave out spin–orbit coupling, which narrows the ground state's gap by 0.18 eV. DD-RSH-CAM's share of exact exchange falls from 100% at short range to 6% at long range, which is the inverse of the crystal's electronic permittivity, and is half way between at 0.4 Å.", "As the Fermi level rises through the gap, the defect's charge goes from 0 to −1. (0/−1) is shallow: no deeper state of its hole was found, and a hydrogen-like model with a calculated band mass of 0.64 free-electron masses binds it by under 0.01 eV. No positive state was found to be stable in the gap.", "Counting from the valence-band top, the study from r²SCAN+rVV10's energies, in HSE06's gap of 0.8 eV, has (0/−1) shallow, under 0.01 eV from the valence-band top by a hydrogen-like model.", "At a charge of −1, it has 6 Te at 2.98 to 3.34 Å, where Sb had 6 Te at 2.87 to 3.39 Å.", "In DD-RSH-CAM some of the charge is in a band at a charge of 0, so that state is left out.", "These further numbers aren't settled. A state at a charge of 0 isn't counted, since some of the charge is in a band. If it is counted, then by DD-RSH-CAM's own states, at 0 and −1, (0/−1) lies 0.04 eV above the valence-band top. The energy of so spread a hole depends on the cell. At its one k-point, the perfect crystal's highest filled level lies 0.18 eV below the valence-band top, and the hole gains up to 0.09 eV by exchange with itself.", "The remaining notes are on the crystal's structure and ground state.", "The ground state's band edges weren't searched for again with spin–orbit coupling, so its gap with that may be too wide."]}, "run_times": {"this_property": ["Our DFT code, r²SCAN DFPT permittivity and Born charges with their ground state (20 atoms, 56 k-points, 312-point k-mesh for the density and further k-points of its own for the field's response): 11 min on 32 vCPUs (Intel Xeon).", "Our DFT code, RPA@r²SCAN dielectric matrix at one q-point with its ground state (20 atoms, 2 k-points, 2,868 empty bands, 100 eV screening cutoff): 4.7 min on 16 vCPUs (Intel Xeon).", "Our DFT code, DD-RSH-CAM single point (20 atoms, 18 k-points): 4.9 min on 32 vCPUs (Intel Xeon).", "Our DFT code, DD-RSH-CAM's screened stand-in single point with band energies (20 atoms, 18 k-points, bands at 3 k-points): 3.5 min on 32 vCPUs (AMD EPYC).", "Our DFT code, r²SCAN single point (20 atoms, 18 k-points): 24 s on 4 vCPUs (AMD EPYC).", "Our DFT code, r²SCAN single point (20 atoms, 56 k-points): 14 s on 16 vCPUs (AMD EPYC).", "Our DFT code, r²SCAN single point with band energies, 5 runs (20 atoms): from 13 s (36 k-points, bands at 4 k-points) to 44 s (40 k-points, bands at 86 k-points) on 16 vCPUs, summing to 2.1 min.", "Our DFT code, HSE06 single point with band energies (20 atoms, 18 k-points, bands at 3 k-points): 3.8 min on 32 vCPUs (Intel Xeon).", "Our DFT code, r²SCAN DFPT Γ-point phonons, permittivity and Born charges with their ground state (20 atoms, 56 k-points, 312-point k-mesh for the density and further k-points of its own for the field's response): 5.5 min on 32 vCPUs (AMD EPYC).", "pydefect, finite-size charge corrections, 10 runs: 2 to 3 s each on 4 vCPUs (AMD EPYC), summing to 23 s.", "Its runs, timed or not, include those on the perfect crystal, and the semilocal search for the defect's structures."]}}